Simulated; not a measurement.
{"formula": "BaPd4B", "space_group": "Pnma", "property": "surface energy and work function", "of": {"face": "(0 0 1)", "termination": "Pd, with Ba at 0.82 Å beneath it as cut"}, "method": {"name": "r²SCAN on a slab", "program": "dft", "known_error": "In our r²SCAN tests, work functions were 0.2 eV too low on average and up to 0.7 (37 faces of 16 crystals), and five elements' mean surface energies within 21% of measurement; compounds' are untested."}, "notes": ["The surface stress is rough: in our test on one face of a metal, it went from 0.8 to 1.9 N/m with the mesh and the thickness.", "The cut breaks 23.1 Ba–Pd (3.39 to 3.57 Å), 17.3 Pd–Pd (2.72 to 2.98 Å) and 5.8 Ba–Ba (3.70 Å) bonds per nm², for the two new faces together.", "The slab is bare and stoichiometric. A learned potential (PET-OMat) chose its cut and starting positions, from which r²SCAN relaxed it. A reconstruction may have been missed, and no other thickness was tried."], "values": {"surface_energy_J_per_m2": 0.99, "work_function_eV": 2.9, "tensile_surface_stress_averaged_over_directions_N_per_m": 0.5, "outer_atoms_move_out_from_slab_middle_A": {"Pd": -0.16}}, "structure": {"cell": {"a": 6.14, "b": 5.642, "c": 12.064}, "sites": [["Ba", "4c", 0.1862, 0.25, 0.1645], ["Pd", "4c", 0.1077, 0.25, 0.7323], ["Pd", "4c", 0.4364, 0.25, 0.5595], ["Pd", "8d", 0.1664, 0.506, 0.4185], ["B", "4c", 0.097, 0.25, 0.5517]], "relaxed_in": "r²SCAN", "starting_structure": "a calculated one from the Materials Project", "slab": {"atoms": 24, "thickness_A": 12.1, "surface_cell": {"a": 5.64, "b": 6.14, "gamma": 90.0}}}, "ground_state": {"method": "r²SCAN", "program": "dft", "energy_above_hull_meV_per_atom": 0, "magnetic_order": "none"}, "run_times": {"this_property": ["The learned potential PET-OMat, first guess at the structure, which DFT may not use (24 atoms): 10 s on 4 vCPUs (AMD EPYC).", "The learned potential PET-OMat, screening and relaxations of candidate slabs, 4 runs: from 88 s (at most 112 atoms, 1 face) to 4.8 min (at most 112 atoms, 12 faces) on 16 vCPUs (AMD EPYC), summing to 12 min.", "r²SCAN relaxation in a fixed cell, 4 runs (cell with vacuum): from 38 s (24 atoms, 42 k-points, 4 steps) to 73 s (48 atoms, 21 k-points, 5 steps) on 16 vCPUs (AMD EPYC), summing to 3.7 min.", "r²SCAN single point, 7 runs: from 41 s (24 atoms, 90 k-points, cell with vacuum) to 89 s (48 atoms, 50 k-points, cell with vacuum) on 16 vCPUs (AMD EPYC), summing to 7.0 min.", "Together these used 6.0 vCPU-hours.", "These runs were for 4 cuts of its faces together."]}}